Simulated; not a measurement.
{"formula": "Ba7Nb4MoO20", "space_group": "P3m1", "property": "spin–orbit splittings at the band edges", "method": {"name": "r²SCAN with spin–orbit coupling", "program": "dft", "known_error": "In our tests on 11 semiconductors with no atom heavier than tellurium, r²SCAN's split-off energies were typically 5% under the measured ones (in Carrier and Wei, arXiv:cond-mat/0403409), while its gaps are usually too narrow, and its spin splittings have had only one test against measurement (Sakano et al., arXiv:1205.3005)."}, "notes": ["The bands, and so the gap, were made self-consistent with spin–orbit coupling, with no atom moved.", "Coordinates of k are in the reciprocal axes of the conventional cell.", "The remaining notes are on the crystal's structure and ground state.", "The gap in r²SCAN is typically 20 to 30% too narrow, by our tests."], "structure": {"cell": {"a": 5.88, "c": 16.598}, "sites": [["Ba", "1a", 0, 0, 0], ["Ba", "1a", 0, 0, 0.2677], ["Ba", "1a", 0, 0, 0.5632], ["Ba", "1b", "1/3", "2/3", 0.4521], ["Ba", "1b", "1/3", "2/3", 0.7016], ["Ba", "1c", "2/3", "1/3", 0.0977], ["Ba", "1c", "2/3", "1/3", 0.8483], ["Nb", "1a", 0, 0, 0.7767], ["Nb", "1b", "1/3", "2/3", 0.179], ["Nb", "1b", "1/3", "2/3", 0.9257], ["Nb", "1c", "2/3", "1/3", 0.6245], ["Mo", "1c", "2/3", "1/3", 0.3702], ["O", "1b", "1/3", "2/3", 0.2907], ["O", "1c", "2/3", "1/3", 0.2636], ["O", "3d", 0.1625, 0.8375, 0.1428], ["O", "3d", 0.1632, 0.8368, 0.8422], ["O", "3d", 0.4946, 0.5054, 0.9784], ["O", "3d", 0.5061, 0.4939, 0.5695], ["O", "3d", 0.831, 0.169, 0.4046], ["O", "3d", 0.8375, 0.1625, 0.7053]], "relaxed_in": "r²SCAN", "starting_structure": "a calculated one from the Materials Project"}, "values": {"r²SCAN_gap_without_the_coupling_eV": 2.96, "r²SCAN_gap_with_the_coupling_eV": 2.96, "valence_top_at": "near k = (0, 0, 0.01)", "conduction_bottom_at": "near k = (0, 0.46, 0.46)", "valence_spin_splitting_meV": 0, "valence_spin_splitting_coefficient_α_eV_Å": "under 0.05", "conduction_spin_splitting_meV": 2, "conduction_spin_splitting_coefficient_α_eV_Å": 0.06}, "ground_state": {"method": "r²SCAN", "program": "dft", "energy_above_hull_meV_per_atom": 7, "magnetic_order": "none"}, "notes_on_the_results": {"notes": ["Without the coupling, neither edge is a threefold level that lies clear of the other bands, so no split-off energy is given.", "Spins at the valence edge: the band's two branches lie within 1 meV of each other. Near Γ they have no splitting that is linear in k, or one with a coefficient under 0.05 eV Å.", "Spins at the conduction edge: the band's two branches lie 2.0 meV apart. The edge lies 0.054 Å⁻¹ from L, where time reversal makes them meet, and under 1 meV lower than the band there. Near L they part by 2αk, with a linear coefficient α of 0.06 eV Å along [0 1 0] and next to nothing across it. The spins mix Rashba's pattern with Dresselhaus's. Their component along any one axis makes up at most 89% of their squared length, with each direction of k weighted by its splitting squared. The points that are equivalent to it, or nearly, have other axes, and over them all the share is 70%."]}, "run_times": {"this_property": ["r²SCAN+SOC single point with band energies (32 atoms, 36 k-points, with a search for the band edges): 34 min on 16 vCPUs (Intel Xeon)."]}}